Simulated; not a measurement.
{"formula": "Cr2O3", "space_group": "R-3c", "property": "the optical frequencies, with the atoms that move in each", "method": {"name": "lattice dynamics at Γ, starting from the crystal as relaxed in LDA", "program": "our DFT code", "run_in": "LDA", "as_run": ["Our DFT code calculated the vibrations at Γ by perturbation theory in LDA, for the relaxed crystal, in its magnetic order."], "in_general": "The harmonic frequencies at the zone centre of the primitive cell are calculated in the ground state's own method and magnetic order, for a metal or an insulator. They leave out the longitudinal shift, anharmonicity and the rest of the zone, so they can't show that a crystal is stable. Against 15 or more crystals' measurements, r²SCAN's and HSE06's highest frequency was typically 2 or 3% off, more if soft. Our DFT code gives the force constants, or VASP the forces on displaced atoms, from which our own scripts take them. The scripts impose the crystal's symmetry and the acoustic sum rule, and find the modes."}, "notes": ["Our DFT code calculated the vibrations at Γ by perturbation theory in LDA, for the relaxed crystal, in its magnetic order."], "structure": {"cell": {"a": 4.72, "c": 13.778}, "sites": [["Cr", "12c", 0, 0, 0.1588], ["O", "18e", 0.3222, 0, 0.25]], "relaxed_in": "LDA", "starting_structure": "a measured one from the Crystallography Open Database"}, "values": {"lowest_optical_vibration_at_Γ_in_cm⁻¹": 212, "highest_vibration_at_Γ_without_the_longitudinal_shift_in_cm⁻¹": 680}, "notes_on_the_results": {"notes": ["Optical vibrations at Γ in cm⁻¹, each with the element that has the largest share of its kinetic energy: 212 (×2, 85% Cr), 264 (89% Cr), 285 (96% Cr), 288 (×2, 71% Cr), 321 (×2, 92% Cr), 374 (×2, 67% O), 393 (83% O), 419 (96% Cr), 429 (×2, 89% O), 463 (97% O), 521 (×2, 97% O), 530 (×2, 82% O), 536 (89% O), 577 (85% O), 585 (96% O), 637 (×2, 92% O), 669 (×2, 89% O), 680 (99% O). In a polar crystal these are the transverse frequencies.", "Each element's frequency in cm⁻¹, if one of its atoms moved in every primitive cell, all in step, with the other atoms held, as a root mean square over sites and directions: Cr 321 and O 517. The root mean square of all the frequencies at Γ, with the three acoustic ones as zero, is 449 cm⁻¹."]}, "run_times": {"this_calculation": ["Our DFT code, LDA DFPT Γ-point phonons with their ground state (10 atoms, 320 k-points, spin-polarised): 3.6 min on 16 vCPUs (Intel Xeon)."]}}